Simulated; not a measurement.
{"formula": "Cs2SrHg2I6", "space_group": "C2/m", "property": "orbital make-up of the electronic states", "method": {"name": "r²SCAN+rVV10, with Löwdin's projections of the states", "program": "our DFT code", "known_error": "In our tests on 61 crystals, our DFT code and VASP agreed within 0.05 eV on a centre and 1 point on a share nine times in ten, but another choice of orbitals often changes a share by 10 to 60% of itself, and typically moves a centre by 0.1 eV, or by 0.3 for an early metal's d and 0.7 for a metal's p."}, "notes": ["Our DFT code projects the states on free atoms' orbitals, made orthogonal by Löwdin's method, and our own script averages over energy, so counts and shares are approximate.", "A shell's centre is the mean energy of the middle 80% of its filled states, over all its element's atoms, and its marks are the means around their 10% and 90% points. Its count includes its share of the bonds, so a formally empty shell has one too.", "Energies are from the valence-band top, and states are counted down to −17 eV. A shell may have gaps between its marks, so its centre is a mean and needn't be a level. Weight in a distant band can pull a mark far out, and the centre too.", "The shares of the highest filled and the lowest empty state are means over any states that are degenerate with them. Those within 0.3 eV can differ, since a flatter band nearby can outweigh that state.", "The empty d shell of Sr is projected on for the shares, and not for the counts.", "The empty d shell of Cs isn't projected on, so the other atoms' shares take in part of that weight.", "The d shell of Sr is wide enough to take in part of the neighbours' states, so its weight in the filled states can be too high.", "These states are calculated without spin–orbit coupling, which would split Cs 5p, Hg 5d and I 5p.", "The remaining notes are on the crystal's structure and ground state.", "The gap of a halide in r²SCAN+rVV10 is typically 25 to 35% too narrow, by our tests."], "caution": "Some of these results are doubtful; see the notes after them.", "structure": {"cell": {"a": 13.719, "b": 8.753, "c": 9.411, "beta": 115.71}, "sites": [["Cs", "4i", 0.208, 0, 0.6893], ["Sr", "2a", 0, 0, 0], ["Hg", "4i", 0.4609, 0, 0.105], ["I", "4i", 0.262, 0, 0.1364], ["I", "8j", 0.0526, 0.2277, 0.309]], "relaxed_in": "r²SCAN+rVV10", "starting_structure": "a calculated one from the Alexandria database"}, "values": {"filled_shells": {"Cs 5p": {"electrons_per_atom": 6.0, "centre_eV": -8.04, "lower_mark_eV": -8.1, "upper_mark_eV": -8.0}, "Hg 5d": {"electrons_per_atom": 10.0, "centre_eV": -6.25, "lower_mark_eV": -7.2, "upper_mark_eV": -5.5}, "I 5p": {"electrons_per_atom": 5.7, "centre_eV": -1.68, "lower_mark_eV": -3.1, "upper_mark_eV": -0.9}}, "shares_within_0.3_eV_of_the_valence_band_top_percent": {"I 5p": 68, "Hg 5d": 2, "the rest": 30}, "shares_within_0.3_eV_of_the_conduction_band_bottom_percent": {"I 5p": 27, "Sr 4d": 4, "Hg 5d": 1, "the rest": 68}, "shares_of_the_highest_filled_state_percent": {"I 5p": 68, "Hg 5d": 2, "the rest": 30}, "shares_of_the_lowest_empty_state_percent": {"I 5p": 24, "Sr 4d": 6, "Hg 5d": 1, "the rest": 70}}, "ground_state": {"method": "r²SCAN+rVV10", "program": "our DFT code", "energy_above_hull_meV_per_atom": 71, "magnetic_order": "none"}, "notes_on_the_results": {"notes": ["The highest energy at which Cs 5p holds most of the states is −7.95 eV, and the next band begins 0.45 eV above that.", "The rest of the states lies in shells that aren't named, such as most elements' outer s, or in no orbital, as between the atoms. At the conduction-band bottom it is so large that the named shells are a poor description. Most metals' empty p shells aren't projected on, so their neighbours' counts and shares take in part of that weight."]}, "run_times": {"this_property": ["Our DFT code, r²SCAN+rVV10 single point with density of states, 2 runs (11 atoms, 48 k-points, 448-point k-mesh for the density of states): 76 to 99 s each on 16 vCPUs (Intel Xeon).", "Of these, the runs added for the analysis of the shells (methods run: r²SCAN+rVV10) used 26 vCPU-minutes.", "Of these, the runs added for the analysis of the band edges (methods run: r²SCAN+rVV10) used 20 vCPU-minutes.", "A calculation may also rest on runs that weren't added for it."]}}